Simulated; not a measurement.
{"formula": "Ga2Te3", "space_group": "I4_1md", "property": "relaxed structure and formation energy", "method": {"name": "r²SCAN+rVV10", "program": "dft", "known_error": "On compounds with a large volume per atom in our tests, it missed measured formation enthalpies by 0.06 eV per atom and volumes by 1.7% on average. Its competing phases and elements may have used any of our builds. Put on one zero, their energies agreed within 0.13 meV per atom in nine of ten, but about one magnetic run in fifty ended in another state."}, "notes": ["A learned potential took the relaxation's first steps, and DFT finished it. No distortion of lower symmetry was looked for, except any that an order of spins or orbitals brings, so the crystal may be unstable against one.", "The values with spin–orbit coupling rest on a further run, with no atom moved. All the others leave it out.", "The hull is built from a list of measured and predicted phases of these elements, in the same method. Most of those were relaxed by a learned potential and then loosely by DFT, which in a few left the potential's cell as it was.", "A label such as Te1 counts that element's sites, in the structure's order.", "The formation energy is relative to α-Ga and trigonal Te.", "The gap in r²SCAN+rVV10 is typically 20 to 30% too narrow, by our tests.", "With spin–orbit coupling a gap in r²SCAN+rVV10 is usually too narrow, so it needn't be nearer the real one than the gap without."], "values": {"formation_energy_eV_per_atom": -0.35, "energy_above_hull_meV_per_atom": 32, "cohesive_energy_eV_per_atom": 3.06, "band_gap_eV": 1.21, "gap_is_direct": false, "least_direct_gap_eV": 1.4, "density_g_per_cm3": 5.01, "volume_Å3_per_atom": 34.63, "magnetic_order": "none", "formation_energy_with_spin_orbit_eV_per_atom": -0.343, "band_gap_with_spin_orbit_eV": 1.01, "least_direct_gap_with_spin_orbit_eV": 1.17, "dimensions_of_bonding": 3, "is_polar": true, "nearest_neighbours_Å": {"Ga–Te": 2.58}, "neighbours": {"Ga": "4 Te (1 at 2.58, 1 at 2.62 and 2 at 2.67 Å) [GaTe₄ tetrahedron, angles 95 to 125°]", "Te1": "2 Ga at 2.58 Å (106° apart)", "Te2": "3 Ga (1 at 2.62 and 2 at 2.67 Å)"}, "shortest_distances_of_other_pairs_Å": {"Ga–Ga": 3.57}, "lowest_mixture_of_other_formulas": [{"formula": "Ga7Te10", "space_group": "R32", "share_of_atoms": 0.907, "formation_energy_eV_per_atom": -0.388, "structure_is_from": "the Materials Project"}, {"formula": "Ga2Te5", "space_group": "I4/m", "share_of_atoms": 0.093, "formation_energy_eV_per_atom": -0.288, "structure_is_from": "the Materials Project"}], "energy_above_that_mixture_meV_per_atom": 29}, "measured": ["Measured on Ga2Te3 (F-43m): band gap 1.3 eV.", "Measured on Ga2Te3 (sphalerite type, F-43m): band gap 1.1 eV.", "Measured on Ga2Te3 (F-43m): cohesive energy 3.04 eV per atom (heats of formation).", "Measured on Ga2Te3 (α, F-43m): density 5.57 g/cm³ (300 K).", "Measured on Ga2Te3 (zinc blende, F-43m): density 5.57 g/cm³.", "Measured on Ga2Te3 (α, F-43m): formation enthalpy -239 kJ/mol.", "Measured on Ga2Te3 (F-43m): formation enthalpy -193 kJ/mol (298 K, calorimetry)."], "structure": {"cell": {"a": 7.691, "c": 11.708}, "sites": [["Ga", "8b", 0, 0.2319, 0], ["Te", "4a", 0, 0, 0.6173], ["Te", "8b", 0, 0.2449, 0.2236]], "relaxed_in": "r²SCAN+rVV10", "before_relaxation": {"source": "a calculated one from the Alexandria database", "space_group": "I4_1md", "cell": {"a": 7.812, "c": 12.099}, "sites": [["Ga", "8b", 0, 0.2316, 0], ["Te", "4a", 0, 0, 0.6218], ["Te", "8b", 0, 0.245, 0.2201]]}}, "notes_on_the_results": {"notes": ["Through its 4 Te, Ga shares an edge with 1 Ga, and corners with 5 Ga (Ga–Te–Ga 98 to 106°).", "The crystal lies 32 meV per atom above another structure of this formula, one from the Materials Project in space group Cc. That structure has a formation energy of −0.382 eV per atom and 31.3 Å³ per atom, and is listed with 10 atoms in its primitive cell. On its own mesh of k-points, that structure's gap is 1.0 eV in r²SCAN+rVV10 (a full calculation, which looks between those k-points, may find it up to 1 eV narrower, or closed).", "No moments survive from a start with parallel spins.", "The band gap is indirect, from Γ to the zone-boundary point k = (0.5, 0, 0.5). The least direct gap lies at a point near k = (0.05, 0.03, 0). Here k is in the reciprocal axes of the conventional cell."]}, "run_times": {"relaxation_and_ground_state": ["The learned potential PET-MAD, first guess at the structure, which DFT may not use (10 atoms): 17 s on 4 vCPUs (Intel Xeon).", "r²SCAN+rVV10 single point, 3 runs (10 atoms): from 9 s (16 k-points) to 28 s (3×3×3 k-mesh, spin-polarised) on 4 vCPUs (AMD EPYC), summing to 57 s.", "r²SCAN+rVV10 relaxation (10 atoms, 3×3×3 k-mesh, 6 steps): 23 s on 4 vCPUs (AMD EPYC).", "r²SCAN+rVV10 single point with band energies, 4 runs (10 atoms, 3×3×3 k-mesh): from 14 s (bands at 8 k-points) to 18 s (bands at 29 k-points) on 4 vCPUs (AMD EPYC), summing to 66 s.", "r²SCAN+rVV10+SOC single point with band energies, 2 runs (10 atoms, 16 k-points): 18 s (bands at 11 k-points) and 22 s (with a search for the band edges over many further k-points) on 16 vCPUs (AMD EPYC).", "Together these used 22 vCPU-minutes."]}}